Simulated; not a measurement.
{"material": "amorphous Ga₀.₉Al₀.₁O₁.₅ on Si", "family": "amorphous insulators on silicon, germanium and other cubic channels", "design": {"channel": "Si", "host": "Ga", "guest": "Al", "share": 0.1, "nitrogen": 0}, "what": "one periodic stack of amorphous Ga₀.₉Al₀.₁O₁.₅ and Si(001), with two interfaces", "formula": "Al5Ga49O97Si88", "method": "A stack is periodic, with two abrupt interfaces on Si(001), and has no native oxide, interlayer, hydrogen or fixed charge. The insulator has just enough extra anions to take the electrons of the faces' cut bonds. The insulator was melted and quenched between the faces by the learned potential PET-MAD, with every mass set to 25 u, under restraints that keep the channel whole, its back bonds free of anions, the anions apart and the film unpolarised. Then r²SCAN relaxed it for up to about eight steps at one k-point, with the channel's inner planes held, and lined up the two sides by the potentials at their atoms. The insulator's edges are medians over 6 cells of the glass alone, which PET-MAD quenched and r²SCAN relaxed. They are from PBE0 with 1/ε∞ of exact exchange, in one snapshot of PET-MAD's zero-point and 300 K vibrations. The channel's edges are HSE06's at r²SCAN's lattice, with the valence edge raised as spin–orbit coupling raises r²SCAN's. The code is our DFT code, but for the channel's lattice and spin–orbit shift and the glass's ε∞, which are VASP's.", "check_against_measurements": {"summary": "This method failed its check, against internal photoemission from one group on 12 channels and photoemission from seven groups on silicon. Between channels, a change in the insulator's conduction edge over the channel's valence edge was 0.68 eV off (root mean square), where 0.5 was allowed and predicting no change gives 0.70. A change of insulator was 0.69 eV off for electrons, against 0.64, and 0.87 for holes, against 0.92. Without silica, both were about twice as far off as predicting no change. Against internal photoemission, the conduction edges of insulators other than silica lay 0.5 eV too low on silicon, on average, and 0.5 eV too high on germanium. Barriers for holes were 0.7 eV too high on average, and Al₂O₃'s and HfO₂'s on silicon 0.9 to 2.3 eV too high. Nine of the alloy channels weren't compared, SiGe among them. The channel's gap, which the barrier for electrons subtracts, is unchecked, as are the density, the permittivity and the bonds.", "properties": {}}, "caveats": ["The potential feels no long-range field, and it sets where the ions near the interface end up, and so the interface's dipole. Melting eight pairs again in r²SCAN moved their mean barriers by up to 0.7 eV, and the standard errors leave that out.", "A stack has a gap if r²SCAN gives it over 0.3 eV at its one k-point. The others are averaged in, and the mean is unsound if they are the majority.", "By our own rule, a cell is partly crystallised if its cations' strongest Bragg peak is over half a perfect crystal's. Glassy ones have 0.15 to 0.4 of it, and some lie between.", "The hybrid's gaps of these glasses can miss those of real films by about 2 eV either way. Silica's is 9.9 eV against a measured 8.9 (Afanas'ev and Stesmans, 2000)."], "this_stack": {"electron_barrier_ev": null, "hole_barrier_ev": null, "r2scan_gap_at_one_k_point_ev": 0.046}, "mean_of_all_stacks": {"electron_barrier_ev": null, "hole_barrier_ev": null, "percent_with_a_gap": 0.0}, "partly_crystallised": false, "strongest_bragg_peak_of_the_cations": 0.161, "mean_atom_of_the_channel_faces": {"bonds_to_insulator_anions": 2.0, "bonds_to_insulator_cations": 0.0, "bonds_along_the_face": 0.0, "share_with_under_four_bonds": 0.0}, "largest_force_left_ev_angstrom": 0.056, "quench_ps": 14.4, "structure_from_learned_potential": {"lattice_angstrom": [[10.88, 0.0, 0.0], [0.0, 10.88, 0.0], [0.0, 0.0, 32.98]], "sites_fractional": [["Si", 0.9801, 0.9755, 0.4147], ["Si", 0.2754, 0.2671, 0.4134], ["Si", 0.0144, 0.5304, 0.4142], ["Si", 0.2288, 0.7301, 0.4117], ["Si", 0.5191, 0.0246, 0.4122], ["Si", 0.7357, 0.2224, 0.4148], ["Si", 0.4714, 0.4833, 0.4133], ["Si", 0.7719, 0.7654, 0.4169], ["Si", 0.1218, 0.3752, 0.3754], ["Si", 0.3787, 0.1291, 0.3699], ["Si", 0.1237, 0.8751, 0.3715], ["Si", 0.3696, 0.6218, 0.3701], ["Si", 0.6261, 0.3745, 0.3752], ["Si", 0.8758, 0.1198, 0.3722], ["Si", 0.6246, 0.8714, 0.3747], ["Si", 0.8737, 0.6288, 0.3712], ["Si", 0.0, 0.2497, 0.332], ["Si", 0.2502, 0.0009, 0.3308], ["Si", 0.9996, 0.7517, 0.3296], ["Si", 0.2445, 0.4961, 0.3302], ["Si", 0.5045, 0.2541, 0.33], ["Si", 0.7486, 0.9961, 0.3309], ["Si", 0.4998, 0.7493, 0.3315], ["Si", 0.7482, 0.4989, 0.3318], ["Si", 0.125, 0.125, 0.2886], ["Si", 0.375, 0.375, 0.2886], ["Si", 0.125, 0.625, 0.2886], ["Si", 0.375, 0.875, 0.2886], ["Si", 0.625, 0.125, 0.2886], ["Si", 0.875, 0.375, 0.2886], ["Si", 0.625, 0.625, 0.2886], ["Si", 0.875, 0.875, 0.2886], ["Si", 0.0, 0.0, 0.2474], ["Si", 0.25, 0.25, 0.2474], ["Si", 0.0, 0.5, 0.2474], ["Si", 0.25, 0.75, 0.2474], ["Si", 0.5, 0.0, 0.2474], ["Si", 0.75, 0.25, 0.2474], ["Si", 0.5, 0.5, 0.2474], ["Si", 0.75, 0.75, 0.2474], ["Si", 0.125, 0.375, 0.2062], ["Si", 0.375, 0.125, 0.2062], ["Si", 0.125, 0.875, 0.2062], ["Si", 0.375, 0.625, 0.2062], ["Si", 0.625, 0.375, 0.2062], ["Si", 0.875, 0.125, 0.2062], ["Si", 0.625, 0.875, 0.2062], ["Si", 0.875, 0.625, 0.2062], ["Si", 0.0, 0.25, 0.1649], ["Si", 0.25, 0.0, 0.1649], ["Si", 0.0, 0.75, 0.1649], ["Si", 0.25, 0.5, 0.1649], ["Si", 0.5, 0.25, 0.1649], ["Si", 0.75, 0.0, 0.1649], ["Si", 0.5, 0.75, 0.1649], ["Si", 0.75, 0.5, 0.1649], ["Si", 0.125, 0.125, 0.1237], ["Si", 0.375, 0.375, 0.1237], ["Si", 0.125, 0.625, 0.1237], ["Si", 0.375, 0.875, 0.1237], ["Si", 0.625, 0.125, 0.1237], ["Si", 0.875, 0.375, 0.1237], ["Si", 0.625, 0.625, 0.1237], ["Si", 0.875, 0.875, 0.1237], ["Si", 0.0011, 0.9989, 0.0812], ["Si", 0.2509, 0.2469, 0.0805], ["Si", 0.0076, 0.4909, 0.0836], ["Si", 0.2521, 0.7503, 0.0825], ["Si", 0.4974, 0.9994, 0.0812], ["Si", 0.7541, 0.2449, 0.0825], ["Si", 0.5022, 0.4993, 0.0811], ["Si", 0.7494, 0.7478, 0.0813], ["Si", 0.1222, 0.3641, 0.038], ["Si", 0.3696, 0.1202, 0.0373], ["Si", 0.1283, 0.8747, 0.0404], ["Si", 0.3759, 0.6261, 0.0402], ["Si", 0.6274, 0.3668, 0.0414], ["Si", 0.8774, 0.1215, 0.0387], ["Si", 0.6199, 0.8704, 0.0396], ["Si", 0.8832, 0.6166, 0.0449], ["Si", 0.9818, 0.2556, 0.9916], ["Si", 0.258, 0.9799, 0.9929], ["Si", 0.0243, 0.7217, 0.0037], ["Si", 0.2302, 0.5158, 0.0016], ["Si", 0.5211, 0.2241, 0.9987], ["Si", 0.7272, 0.0148, 0.0002], ["Si", 0.471, 0.7739, 0.996], ["Si", 0.7846, 0.4676, 0.0056], ["Ga", 0.841, 0.2156, 0.8065], ["Ga", 0.1811, 0.046, 0.5878], ["O", 0.5432, 0.7359, 0.7678], ["O", 0.6706, 0.5607, 0.6308], ["O", 0.3261, 0.8176, 0.8096], ["O", 0.8656, 0.6708, 0.5316], ["O", 0.0585, 0.8323, 0.829], ["Ga", 0.4212, 0.842, 0.5879], ["O", 0.7026, 0.1052, 0.7878], ["O", 0.1828, 0.3617, 0.6729], ["Ga", 0.7514, 0.0488, 0.5408], ["Ga", 0.6815, 0.9334, 0.6355], ["Ga", 0.5561, 0.1842, 0.7996], ["O", 0.8802, 0.1622, 0.5381], ["Ga", 0.8829, 0.8732, 0.9309], ["O", 0.7548, 0.5393, 0.8751], ["Ga", 0.7025, 0.4214, 0.8298], ["Ga", 0.0201, 0.6976, 0.5527], ["Ga", 0.9158, 0.1821, 0.592], ["O", 0.916, 0.0423, 0.8168], ["O", 0.8884, 0.4101, 0.53], ["O", 0.7237, 0.548, 0.9695], ["O", 0.5177, 0.2151, 0.6034], ["Ga", 0.2959, 0.2193, 0.8456], ["Ga", 0.4771, 0.9846, 0.506], ["O", 0.4779, 0.2698, 0.9543], ["O", 0.2624, 0.1833, 0.6057], ["Ga", 0.3248, 0.5659, 0.6312], ["O", 0.594, 0.8341, 0.601], ["O", 0.778, 0.3498, 0.7722], ["O", 0.3848, 0.1925, 0.6807], ["O", 0.127, 0.6194, 0.9906], ["O", 0.0328, 0.776, 0.6062], ["Ga", 0.7425, 0.7899, 0.5142], ["O", 0.5103, 0.564, 0.4516], ["O", 0.9665, 0.681, 0.6909], ["Ga", 0.9109, 0.5461, 0.7206], ["O", 0.7926, 0.6604, 0.7373], ["Ga", 0.0435, 0.6459, 0.6428], ["O", 0.7428, 0.7124, 0.4631], ["Ga", 0.7887, 0.9538, 0.7769], ["Ga", 0.7776, 0.2961, 0.5079], ["O", 0.7875, 0.8357, 0.8163], ["Ga", 0.7039, 0.3514, 0.7229], ["O", 0.554, 0.7322, 0.8615], ["O", 0.1259, 0.627, 0.4251], ["Ga", 0.0444, 0.402, 0.545], ["O", 0.1942, 0.3384, 0.5241], ["O", 0.5534, 0.029, 0.6593], ["O", 0.2854, 0.4634, 0.9601], ["Ga", 0.0785, 0.0903, 0.8114], ["O", 0.4931, 0.2502, 0.7506], ["O", 0.8329, 0.8764, 0.6553], ["Ga", 0.8404, 0.8056, 0.7085], ["Ga", 0.5163, 0.1264, 0.7097], ["O", 0.04, 0.2991, 0.591], ["Ga", 0.2755, 0.7563, 0.5052], ["Ga", 0.0251, 0.9542, 0.5088], ["O", 0.0263, 0.1965, 0.9489], ["Ga", 0.1927, 0.5812, 0.722], ["O", 0.6254, 0.1238, 0.4258], ["O", 0.808, 0.2545, 0.4556], ["O", 0.2019, 0.022, 0.9496], ["O", 0.0192, 0.2529, 0.7969], ["Al", 0.992, 0.9065, 0.6386], ["Ga", 0.1788, 0.3233, 0.6204], ["O", 0.1131, 0.5573, 0.5465], ["O", 0.0333, 0.0151, 0.4584], ["O", 0.5499, 0.7404, 0.6865], ["O", 0.4354, 0.4762, 0.662], ["O", 0.0929, 0.909, 0.6792], ["O", 0.617, 0.666, 0.537], ["O", 0.0188, 0.0422, 0.6093], ["O", 0.4553, 0.9757, 0.453], ["O", 0.3747, 0.3737, 0.4278], ["Ga", 0.5984, 0.6614, 0.5915], ["O", 0.2801, 0.7921, 0.4524], ["Ga", 0.6765, 0.5149, 0.9207], ["O", 0.0566, 0.4898, 0.7438], ["O", 0.423, 0.6759, 0.6039], ["O", 0.636, 0.9357, 0.5211], ["O", 0.3551, 0.6131, 0.518], ["O", 0.3662, 0.8773, 0.9854], ["Ga", 0.7266, 0.7032, 0.8507], ["O", 0.7716, 0.9611, 0.9577], ["O", 0.8365, 0.7889, 0.8853], ["O", 0.6517, 0.1955, 0.5289], ["Ga", 0.4563, 0.671, 0.9051], ["O", 0.4076, 0.1042, 0.8199], ["O", 0.2303, 0.1903, 0.4522], ["O", 0.5404, 0.3438, 0.8196], ["O", 0.5126, 0.5031, 0.9103], ["O", 0.2692, 0.4504, 0.5963], ["O", 0.1771, 0.0068, 0.7718], ["O", 0.8739, 0.8731, 0.4256], ["O", 0.1153, 0.8083, 0.523], ["Ga", 0.8198, 0.4566, 0.6334], ["O", 0.3084, 0.6488, 0.882], ["O", 0.684, 0.5782, 0.8084], ["Ga", 0.1652, 0.7267, 0.8089], ["Ga", 0.096, 0.8882, 0.7334], ["Ga", 0.3429, 0.9744, 0.7857], ["Al", 0.6543, 0.6184, 0.7595], ["Ga", 0.2883, 0.51, 0.8523], ["O", 0.7463, 0.0631, 0.6031], ["O", 0.9797, 0.975, 0.897], ["Ga", 0.5648, 0.5765, 0.6776], ["O", 0.9576, 0.5292, 0.6164], ["O", 0.3195, 0.4631, 0.7352], ["O", 0.8666, 0.916, 0.5287], ["O", 0.6528, 0.2264, 0.6886], ["O", 0.9301, 0.9025, 0.7448], ["Ga", 0.5045, 0.2527, 0.5471], ["O", 0.2021, 0.6236, 0.666], ["Ga", 0.5388, 0.5367, 0.5049], ["O", 0.6255, 0.1206, 0.9898], ["O", 0.402, 0.5479, 0.8105], ["O", 0.5181, 0.7256, 0.9522], ["O", 0.3997, 0.1337, 0.5249], ["Ga", 0.8327, 0.5423, 0.4946], ["Ga", 0.1088, 0.3987, 0.7898], ["Ga", 0.403, 0.1126, 0.6302], ["O", 0.4576, 0.9769, 0.7411], ["O", 0.8242, 0.4334, 0.6903], ["O", 0.4565, 0.4098, 0.5358], ["O", 0.1677, 0.7319, 0.7503], ["O", 0.3161, 0.3565, 0.8796], ["O", 0.1478, 0.5478, 0.8208], ["O", 0.265, 0.325, 0.8011], ["Al", 0.5506, 0.8437, 0.7272], ["O", 0.3248, 0.9628, 0.6112], ["O", 0.1607, 0.1249, 0.8624], ["Ga", 0.4566, 0.7086, 0.8159], ["O", 0.9675, 0.7757, 0.9634], ["Al", 0.9215, 0.8882, 0.8493], ["O", 0.9449, 0.5031, 0.456], ["Ga", 0.2883, 0.4764, 0.5399], ["Ga", 0.397, 0.3896, 0.9292], ["Ga", 0.4172, 0.3996, 0.78], ["O", 0.6887, 0.4508, 0.4977], ["Ga", 0.2402, 0.1819, 0.5059], ["O", 0.6005, 0.4965, 0.7273], ["Al", 0.0897, 0.0812, 0.9162], ["Ga", 0.3397, 0.355, 0.6907], ["O", 0.7963, 0.2952, 0.6164], ["O", 0.147, 0.0603, 0.5333], ["Ga", 0.6643, 0.1969, 0.6316], ["O", 0.7802, 0.2892, 0.8511], ["O", 0.3827, 0.8662, 0.5339], ["O", 0.7013, 0.9031, 0.7288], ["O", 0.8783, 0.366, 0.9849]]}, "structure_after_r2scan": {"lattice_angstrom": [[10.88, 0.0, 0.0], [0.0, 10.88, 0.0], [0.0, 0.0, 32.98]], "sites_fractional": [["Si", 0.981, 0.9789, 0.4152], ["Si", 0.2742, 0.2709, 0.4137], ["Si", 0.0126, 0.5342, 0.414], ["Si", 0.2278, 0.7333, 0.4124], ["Si", 0.5185, 0.0279, 0.4124], ["Si", 0.7346, 0.2262, 0.415], ["Si", 0.471, 0.4865, 0.4132], ["Si", 0.7716, 0.7701, 0.4166], ["Si", 0.12, 0.3775, 0.3756], ["Si", 0.3767, 0.1309, 0.3703], ["Si", 0.124, 0.8784, 0.3716], ["Si", 0.3692, 0.6258, 0.3702], ["Si", 0.6259, 0.3775, 0.375], ["Si", 0.8764, 0.1233, 0.3725], ["Si", 0.6231, 0.8737, 0.3747], ["Si", 0.8717, 0.6312, 0.371], ["Si", 0.0008, 0.2509, 0.3319], ["Si", 0.2511, 0.0019, 0.3307], ["Si", 0.0002, 0.753, 0.3301], ["Si", 0.245, 0.4972, 0.3309], ["Si", 0.5044, 0.2545, 0.3306], ["Si", 0.7497, 0.9973, 0.3316], ["Si", 0.5003, 0.7503, 0.3313], ["Si", 0.7487, 0.4998, 0.3316], ["Si", 0.125, 0.125, 0.2886], ["Si", 0.375, 0.375, 0.2886], ["Si", 0.125, 0.625, 0.2886], ["Si", 0.375, 0.875, 0.2886], ["Si", 0.625, 0.125, 0.2886], ["Si", 0.875, 0.375, 0.2886], ["Si", 0.625, 0.625, 0.2886], ["Si", 0.875, 0.875, 0.2886], ["Si", 0.0, 0.0, 0.2474], ["Si", 0.25, 0.25, 0.2474], ["Si", 0.0, 0.5, 0.2474], ["Si", 0.25, 0.75, 0.2474], ["Si", 0.5, 0.0, 0.2474], ["Si", 0.75, 0.25, 0.2474], ["Si", 0.5, 0.5, 0.2474], ["Si", 0.75, 0.75, 0.2474], ["Si", 0.125, 0.375, 0.2062], ["Si", 0.375, 0.125, 0.2062], ["Si", 0.125, 0.875, 0.2062], ["Si", 0.375, 0.625, 0.2062], ["Si", 0.625, 0.375, 0.2062], ["Si", 0.875, 0.125, 0.2062], ["Si", 0.625, 0.875, 0.2062], ["Si", 0.875, 0.625, 0.2062], ["Si", 0.0, 0.25, 0.1649], ["Si", 0.25, 0.0, 0.1649], ["Si", 0.0, 0.75, 0.1649], ["Si", 0.25, 0.5, 0.1649], ["Si", 0.5, 0.25, 0.1649], ["Si", 0.75, 0.0, 0.1649], ["Si", 0.5, 0.75, 0.1649], ["Si", 0.75, 0.5, 0.1649], ["Si", 0.125, 0.125, 0.1237], ["Si", 0.375, 0.375, 0.1237], ["Si", 0.125, 0.625, 0.1237], ["Si", 0.375, 0.875, 0.1237], ["Si", 0.625, 0.125, 0.1237], ["Si", 0.875, 0.375, 0.1237], ["Si", 0.625, 0.625, 0.1237], ["Si", 0.875, 0.875, 0.1237], ["Si", 0.0016, 1.0, 0.0809], ["Si", 0.251, 0.2463, 0.0805], ["Si", 0.0079, 0.4916, 0.0846], ["Si", 0.2532, 0.7503, 0.082], ["Si", 0.4977, 0.9993, 0.0811], ["Si", 0.7538, 0.2451, 0.0827], ["Si", 0.5023, 0.4996, 0.0812], ["Si", 0.7496, 0.7483, 0.0819], ["Si", 0.1214, 0.366, 0.039], ["Si", 0.3717, 0.1212, 0.0369], ["Si", 0.1303, 0.8766, 0.04], ["Si", 0.3772, 0.625, 0.039], ["Si", 0.6274, 0.3679, 0.0419], ["Si", 0.8771, 0.124, 0.0384], ["Si", 0.6233, 0.873, 0.0393], ["Si", 0.885, 0.619, 0.0464], ["Si", 0.9801, 0.2627, 0.9932], ["Si", 0.2645, 0.9787, 0.993], ["Si", 0.0228, 0.7247, 0.0048], ["Si", 0.2249, 0.5176, 0.0023], ["Si", 0.5212, 0.2289, 0.9989], ["Si", 0.7259, 0.0209, 1.0], ["Si", 0.4756, 0.7756, 0.997], ["Si", 0.7855, 0.471, 0.0081], ["Ga", 0.844, 0.278, 0.8008], ["Ga", 0.1777, 0.062, 0.5898], ["O", 0.5447, 0.7492, 0.7681], ["O", 0.6647, 0.5795, 0.6293], ["O", 0.3256, 0.8371, 0.8092], ["O", 0.8649, 0.6828, 0.5314], ["O", 0.0542, 0.8331, 0.8302], ["Ga", 0.4175, 0.8608, 0.5892], ["O", 0.7226, 0.148, 0.7877], ["O", 0.185, 0.383, 0.6735], ["Ga", 0.7496, 0.0597, 0.5426], ["Ga", 0.6782, 0.9439, 0.6384], ["Ga", 0.5659, 0.2075, 0.8022], ["O", 0.8787, 0.1741, 0.539], ["Ga", 0.8885, 0.883, 0.9328], ["O", 0.7153, 0.5788, 0.8866], ["Ga", 0.6815, 0.4601, 0.8461], ["Ga", 0.0164, 0.7061, 0.5559], ["Ga", 0.9134, 0.1979, 0.5928], ["O", 0.9243, 0.0461, 0.82], ["O", 0.8896, 0.4202, 0.5293], ["O", 0.7225, 0.567, 0.9771], ["O", 0.5155, 0.2279, 0.6031], ["Ga", 0.298, 0.233, 0.8465], ["Ga", 0.4754, 0.9938, 0.5064], ["O", 0.4767, 0.2808, 0.955], ["O", 0.2593, 0.1998, 0.6072], ["Ga", 0.3221, 0.5842, 0.6325], ["O", 0.5909, 0.8525, 0.6007], ["O", 0.8132, 0.3966, 0.76], ["O", 0.3872, 0.2147, 0.6826], ["O", 0.1254, 0.6237, 0.991], ["O", 0.0294, 0.7922, 0.608], ["Ga", 0.7419, 0.8014, 0.5142], ["O", 0.5096, 0.5683, 0.4513], ["O", 0.9614, 0.6869, 0.6936], ["Ga", 0.9027, 0.5471, 0.7256], ["O", 0.7953, 0.6748, 0.7417], ["Ga", 0.0355, 0.6611, 0.6452], ["O", 0.7423, 0.7205, 0.4631], ["Ga", 0.8014, 0.9821, 0.7806], ["Ga", 0.7774, 0.3062, 0.5081], ["O", 0.7788, 0.8618, 0.8194], ["Ga", 0.7036, 0.3754, 0.7187], ["O", 0.5411, 0.76, 0.8627], ["O", 0.1253, 0.6292, 0.4243], ["Ga", 0.0444, 0.4146, 0.5457], ["O", 0.1938, 0.3491, 0.5248], ["O", 0.5535, 0.0487, 0.66], ["O", 0.2679, 0.4638, 0.9592], ["Ga", 0.0766, 0.1088, 0.8137], ["O", 0.5052, 0.274, 0.7528], ["O", 0.8315, 0.8918, 0.6584], ["Ga", 0.8431, 0.8186, 0.7126], ["Ga", 0.5182, 0.1465, 0.7117], ["O", 0.0375, 0.3162, 0.5926], ["Ga", 0.2726, 0.7668, 0.5066], ["Ga", 0.0252, 0.9631, 0.5104], ["O", 0.0292, 0.2041, 0.9508], ["Ga", 0.189, 0.6006, 0.7227], ["O", 0.6249, 0.1272, 0.4253], ["O", 0.8053, 0.2612, 0.4558], ["O", 0.2076, 0.0273, 0.9504], ["O", 0.0204, 0.2712, 0.7974], ["Al", 0.9893, 0.9226, 0.6408], ["Ga", 0.1782, 0.341, 0.6216], ["O", 0.1131, 0.5694, 0.5457], ["O", 0.0339, 0.0174, 0.459], ["O", 0.5636, 0.7685, 0.6864], ["O", 0.4353, 0.5022, 0.6643], ["O", 0.0922, 0.924, 0.6808], ["O", 0.6135, 0.6798, 0.5362], ["O", 0.0153, 0.0584, 0.6109], ["O", 0.4547, 0.9793, 0.4532], ["O", 0.3749, 0.3767, 0.427], ["Ga", 0.5918, 0.68, 0.5908], ["O", 0.2755, 0.797, 0.4532], ["Ga", 0.6342, 0.5811, 0.9342], ["O", 0.0596, 0.5027, 0.7439], ["O", 0.4172, 0.6944, 0.6038], ["O", 0.6355, 0.9477, 0.5206], ["O", 0.3544, 0.6236, 0.5177], ["O", 0.3705, 0.8739, 0.9816], ["Ga", 0.7173, 0.7327, 0.8544], ["O", 0.77, 0.9675, 0.9572], ["O", 0.8389, 0.8031, 0.8867], ["O", 0.6505, 0.2062, 0.5289], ["Ga", 0.4373, 0.6951, 0.9039], ["O", 0.415, 0.1239, 0.8207], ["O", 0.2276, 0.1977, 0.453], ["O", 0.5449, 0.3653, 0.8234], ["O", 0.4883, 0.5246, 0.9122], ["O", 0.2711, 0.4662, 0.5972], ["O", 0.1787, 0.0272, 0.7733], ["O", 0.8742, 0.8768, 0.4245], ["O", 0.1126, 0.817, 0.5248], ["Ga", 0.8147, 0.4776, 0.6297], ["O", 0.2918, 0.6738, 0.8801], ["O", 0.6866, 0.6006, 0.8137], ["Ga", 0.1681, 0.739, 0.8102], ["Ga", 0.1001, 0.9066, 0.7354], ["Ga", 0.3454, 0.9957, 0.7869], ["Al", 0.6585, 0.6316, 0.7638], ["Ga", 0.2859, 0.5252, 0.8545], ["O", 0.7445, 0.0745, 0.6041], ["O", 0.9859, 0.9841, 0.8992], ["Ga", 0.5681, 0.6022, 0.6787], ["O", 0.9508, 0.5558, 0.6123], ["O", 0.3185, 0.4831, 0.7375], ["O", 0.8649, 0.9283, 0.5288], ["O", 0.6534, 0.2439, 0.6881], ["O", 0.9352, 0.919, 0.7469], ["Ga", 0.5033, 0.2632, 0.5472], ["O", 0.1973, 0.6408, 0.6662], ["Ga", 0.5378, 0.548, 0.5051], ["O", 0.6234, 0.1247, 0.9881], ["O", 0.4049, 0.5647, 0.8136], ["O", 0.5286, 0.7268, 0.9509], ["O", 0.3988, 0.1442, 0.5244], ["Ga", 0.8323, 0.5534, 0.4949], ["Ga", 0.1164, 0.4139, 0.789], ["Ga", 0.4007, 0.1313, 0.6324], ["O", 0.462, 0.9964, 0.7424], ["O", 0.8177, 0.4603, 0.6852], ["O", 0.4552, 0.4196, 0.5352], ["O", 0.1695, 0.749, 0.7515], ["O", 0.3141, 0.371, 0.8799], ["O", 0.1519, 0.5588, 0.8204], ["O", 0.2692, 0.336, 0.801], ["Al", 0.5586, 0.8644, 0.7298], ["O", 0.3228, 0.9816, 0.6122], ["O", 0.1626, 0.1396, 0.864], ["Ga", 0.4543, 0.7285, 0.8155], ["O", 0.9648, 0.777, 0.9642], ["Al", 0.9247, 0.9014, 0.8511], ["O", 0.9418, 0.5098, 0.4557], ["Ga", 0.2889, 0.4877, 0.5408], ["Ga", 0.389, 0.3977, 0.9309], ["Ga", 0.4186, 0.4185, 0.782], ["O", 0.6884, 0.4621, 0.4985], ["Ga", 0.2383, 0.1922, 0.5069], ["O", 0.6018, 0.5187, 0.7282], ["Al", 0.0942, 0.0908, 0.9185], ["Ga", 0.3407, 0.3779, 0.6928], ["O", 0.7911, 0.3122, 0.6146], ["O", 0.1435, 0.0731, 0.5348], ["Ga", 0.6623, 0.2097, 0.6316], ["O", 0.7947, 0.3417, 0.8478], ["O", 0.3794, 0.8786, 0.5346], ["O", 0.708, 0.9238, 0.7337], ["O", 0.8767, 0.3722, 0.9849]]}, "definitions": "The barrier for holes is the channel's valence edge less the insulator's, and that for electrons is the insulator's conduction edge less the channel's. By our own rule, the glass's valence edge passes over one filled level for every 20 anions, which in oxides usually puts it 0.2 to 0.7 eV under the highest, and with nitrogen can put it further. Its conduction edge passes over up to as many empty levels that are spread over fewer than ten atoms.", "notes_on_the_results": {"why_null": "Most of this design's stacks have no gap, so charge can cross their interfaces and pin the line-up. The mean barriers are left null, as are those of each stack with no gap."}, "run_times": ["r²SCAN and HSE06 on the channel's crystal in our DFT code (8 atoms): 26 s on 16 vCPUs (Intel Xeon).", "melt, quench and vibrations of the glass with PET-MAD, 6 runs (125 atoms): 2,692 to 2,818 s each on 4 vCPUs (AMD EPYC).", "r²SCAN relaxation of the glass in our DFT code, 6 runs (125 atoms): 127 to 565 s each on 16 vCPUs (AMD EPYC, Intel Xeon).", "levels of the glass in our DFT code, once with HSE06 and twice with dielectric-dependent PBE0, 6 runs (125 atoms): 370 to 1,237 s each on 16 vCPUs (AMD EPYC, Intel Xeon).", "melt and quench of the insulator on the channel with PET-MAD, 10 runs (239 atoms): 941 to 1,585 s each on 16 vCPUs (AMD EPYC).", "r²SCAN relaxation of the stack in our DFT code, 10 runs (239 atoms): 124 to 286 s each on 16 vCPUs (AMD EPYC, Intel Xeon)."]}